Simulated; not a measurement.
{"formula": "C7H5BrClNO2", "space_group": "P1", "property": "Bader charges", "method": {"name": "r²SCAN+rVV10, with Bader's analysis of the density", "program": "our DFT code", "known_error": "In our tests on over 100 crystals, our DFT code's and VASP's mean charges of an element differed by 0.01 e in the median, and by about 0.3 e at most, in perchlorates, where our DFT code's match a calculation with all the electrons."}, "notes": ["Sites are numbered by element in the order of the structure's list, and are given only where an element's atoms differ by 0.05 e or more.", "A Bader charge is not an oxidation state: in a salt it's usually smaller, and in an alloy it also counts how the atoms share the space.", "Our own script averages the atoms' charges, and gives any maximum of the density on a bond between two like atoms of a non-metal or metalloid to those atoms.", "The remaining notes are on the crystal's structure and ground state.", "In a crystal of molecules, the gap in r²SCAN+rVV10 was typically 35 to 45% narrower than by G₀W₀ in our tests."], "values": {"mean_charges_e": {"C": 0.48, "H": 0.1, "O": -1.18, "N": -1.27, "Br": -0.03, "Cl": -0.2}, "charges_of_unlike_sites_e": {"C1": 1.69, "C2": 0.39, "C3": 0.03, "C4": 0.74, "C5": 1.69, "C6": 0.39, "C7": 0.6, "C8": -0.09, "C9": -0.09, "C10": 0.02, "C11": 0.61, "C12": 0.74, "C13": 0.03, "C14": 0.02, "H1": 0.07, "H2": 0.09, "H3": 0.07, "H4": 0.13, "H5": 0.13, "H6": 0.07, "H7": 0.13, "H8": 0.13, "H9": 0.06, "H10": 0.1, "O1": -1.22, "O2": -1.14, "O3": -1.22, "O4": -1.15}, "mean_basin_volumes_Å3": {"C": 8.7, "H": 6.1, "O": 16.2, "N": 15.8, "Br": 34.1, "Cl": 28.1}}, "structure": {"cell": {"a": 3.78, "b": 8.001, "c": 13.94, "alpha": 97.32, "beta": 95.95, "gamma": 99.02}, "sites": [["C", "1a", 0, 0, 0], ["C", "1a", 0.0042, 0.1802, 0.8799], ["C", "1a", 0.092, 0.4577, 0.5247], ["C", "1a", 0.1072, 0.3253, 0.5809], ["C", "1a", 0.2703, 0.6397, 0.5532], ["C", "1a", 0.4049, 0.8788, 0.6752], ["C", "1a", 0.5588, 0.5305, 0.0861], ["C", "1a", 0.6043, 0.6822, 0.1503], ["C", "1a", 0.7296, 0.2468, 0.4013], ["C", "1a", 0.7547, 0.8337, 0.1213], ["C", "1a", 0.7507, 0.1258, 0.4639], ["C", "1a", 0.8045, 0.6719, 0.9693], ["C", "1a", 0.8503, 0.8318, 0.0275], ["C", "1a", 0.9038, 0.4135, 0.4314], ["H", "1a", 0.2975, 0.2012, 0.8867], ["H", "1a", 0.2782, 0.9623, 0.6316], ["H", "1a", 0.3656, 0.9046, 0.7514], ["H", "1a", 0.4383, 0.4088, 0.105], ["H", "1a", 0.6147, -0.0059, 0.444], ["H", "1a", 0.6907, 0.8929, 0.6671], ["H", "1a", 0.7939, 0.954, 0.1695], ["H", "1a", 0.8922, 0.5106, 0.3843], ["H", "1a", 0.8893, 0.1687, 0.8042], ["H", "1a", 0.9165, 0.2844, 0.9245], ["O", "1a", 0.2093, 0.1091, 0.0557], ["O", "1a", 0.2338, 0.7026, 0.6438], ["O", "1a", 0.4232, 0.7209, 0.4971], ["O", "1a", 0.8701, 0.0185, 0.9105], ["N", "1a", 0.6649, 0.5273, 0.9975], ["N", "1a", 0.9437, 0.1661, 0.552], ["Br", "1a", 0.4712, 0.6845, 0.2772], ["Br", "1a", 0.4752, 0.1859, 0.2746], ["Cl", "1a", 0.3681, 0.3631, 0.6937], ["Cl", "1a", 0.9515, 0.6515, 0.8554]], "relaxed_in": "r²SCAN+rVV10", "starting_structure": "a measured one from the Crystallography Open Database"}, "ground_state": {"method": "r²SCAN+rVV10", "program": "our DFT code", "energy_above_hull_meV_per_atom": 318, "magnetic_order": "none"}, "notes_on_the_results": {"notes": ["The remaining notes are on the crystal's structure and ground state.", "Its volume ends 7% smaller than in the measured structure from which it began. The calculation leaves out thermal and zero-point expansion."]}, "run_times": {"this_property": ["Our DFT code, r²SCAN+rVV10 single point with Bader charges (34 atoms, 108 k-points): 19 s on 16 vCPUs (AMD EPYC)."]}}